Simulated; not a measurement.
{"material": "amorphous Zn₆₃Al₂₂W₁₀Mg₅ oxide", "nominal_atomic_percent": {"Al": 9.52, "Mg": 2.16, "O": 56.71, "W": 4.33, "Zn": 27.27}, "how_its_cells_were_made": "The learned potential PET-MAD-S 1.6 cooled 6 melts of about 99 atoms (starting temperature 2900 to 3300 K) at 65 to 72 K/ps, with its pressure corrected to DFT's, to 45% of their starting temperature, and then to 300 K in a few ps. VASP, in r²SCAN+rVV10 without spin, then relaxed each glass's atoms and volume at 0 K. Springs kept the hot anions from pairing. So fast a quench leaves more disorder than a real glass has, and the composition may really crystallise or unmix.", "cells": 6, "density": {"method": "The volume that VASP's r²SCAN+rVV10 gave after the learned potential's quench.", "known_error": "It was 4% from the measured density (root mean square) in 45 oxide glasses and dense films.", "g_per_cm3": 5.24}, "thermal_conductivity": {"method": "Calculated by the harmonic theory of Allen and Feldman, in r²SCAN+rVV10 without spin, by our plane-wave PAW DFT code. That relaxed each cell's atoms again at its volume, to 0.003 eV/Å, and found its force constants by perturbation theory, at 500 eV and Γ. They were interpolated to 4×4×4 wavevectors, with the long-ranged forces of the Born charges. A mode's diffusivity sums its couplings to the others by the heat flux, and we gave that sum's delta function a Gaussian's standard deviation of 1.1 to 1.2 meV, which is four spacings of the lower half of the modes. The modes have Bose–Einstein statistics, and the structure is frozen at every temperature. Anharmonicity, the long free paths of sound waves, any electrons' heat and a film's interfaces are left out.", "known_error": "It usually reads low, and it failed its check on films. For about 55 bulk oxide glasses at room temperature, it gave a median 0.8 of the measured value, and 0.65 to 1.1 for eight in ten. About a quarter of those were measured as diffusivities, which we multiplied by our own heat capacities. For 19 oxide and nitride films the median was 0.8 too, but that range was 0.5 to 1.6, and it predicted the changes between one laboratory's films no better than assuming none. In–Zn and In–Ga–Zn oxides read 0.45 to 0.75, and no oxide of Hf or Zr could be checked. Other temperatures are nearly unchecked, and the cold values can be much lower still, as Si₃N₄'s was at 100 K.", "numerical_tests": "In tests on three to fourteen oxide cells each, other k-points, a higher cutoff or HSE06 moved the value at 300 K by under 2%. Twice the atoms moved Al₂O₃'s by 2%, and SiO₂'s by −1 ± 8%. VASP's force constants, with our own sum, agreed within 3% in two cells.", "at_300_k_w_per_m_k": 0.734, "its_standard_error_over_the_cells": 0.03, "by_cell_at_300_k_w_per_m_k": {"1": 0.788, "2": 0.744, "3": 0.75, "4": 0.758, "5": 0.782, "6": 0.583}, "thermal_diffusivity_at_300_k_mm2_per_s": 0.284, "by_temperature_w_per_m_k": {"100 K": 0.408, "150 K": 0.538, "200 K": 0.627, "250 K": 0.69, "300 K": 0.734, "400 K": 0.79, "500 K": 0.822, "600 K": 0.841}}, "minimum_thermal_conductivity": {"method": "Cahill and Pohl's formula, for comparison, with the speeds of sound from Voigt's averages of VASP's r²SCAN+rVV10 elastic constants. For those a learned potential proposed how the ions follow a strain.", "known_error": "For about 75 oxides and nitrides, the value at 300 K was a median 1.0 times the measured one, and 0.7 to 1.6 for eight in ten. Such cells' Young's moduli average about a fifth under the measured ones, so the speeds are probably a tenth low.", "longitudinal_and_transverse_speeds_km_per_s": [5.13, 2.59], "at_300_k_w_per_m_k": 0.97, "at_high_temperature_w_per_m_k": 1.1}, "thermodynamics": {"method": "Our harmonic sums over the same r²SCAN+rVV10 modes of our DFT code, at constant volume.", "known_error": "They weren't checked against measurements. They leave out anharmonicity, expansion, the glass transition and the configurational entropy.", "heat_capacity_j_per_g_k": {"100 K": 0.217, "150 K": 0.314, "200 K": 0.391, "250 K": 0.449, "300 K": 0.492, "400 K": 0.549, "500 K": 0.582, "600 K": 0.602}, "vibrational_entropy_at_300_k_j_per_k_and_mole_of_atoms": 20.6, "zero_point_energy_mev_per_atom": 69.0}, "vibrations": {"method": "Our sums over the same harmonic r²SCAN+rVV10 modes and Allen–Feldman diffusivities of our DFT code, with the cells pooled. A participation ratio is 1 where all atoms share a mode's energy equally.", "known_error": "They weren't checked against measurements. In four cells of various glasses, VASP's wavenumbers agreed within about 5 cm⁻¹ (root mean square). So small a cell describes the lowest band poorly, and overstates a localised mode's participation ratio.", "columns": ["per cent of the modes", "their mean diffusivity in mm²/s", "per cent of the conductivity at 300 K", "their mean participation ratio at Γ", "per cent of the infrared intensity at Γ, by the Born charges of every cell"], "by_wavenumber_per_cm": {"0 to 50": [1.7, 0.805, 6.5, 0.18, 0.2], "50 to 100": [9.1, 0.411, 17.2, 0.26, 1.0], "100 to 150": [11.4, 0.348, 18.1, 0.3, 2.2], "150 to 200": [9.2, 0.334, 13.6, 0.37, 2.7], "200 to 250": [7.5, 0.292, 9.4, 0.39, 3.8], "250 to 300": [6.6, 0.233, 6.3, 0.37, 4.9], "300 to 350": [6.5, 0.228, 5.7, 0.35, 6.6], "350 to 400": [6.5, 0.222, 5.2, 0.33, 7.4], "400 to 450": [6.4, 0.205, 4.4, 0.3, 7.7], "450 to 500": [5.6, 0.188, 3.3, 0.26, 9.0], "500 to 550": [5.4, 0.188, 2.9, 0.22, 9.1], "550 to 600": [4.9, 0.165, 2.1, 0.18, 7.1], "600 to 650": [4.0, 0.148, 1.4, 0.16, 7.8], "650 to 700": [3.1, 0.157, 1.0, 0.12, 7.3], "700 to 750": [3.3, 0.18, 1.1, 0.14, 6.6], "750 to 800": [3.1, 0.165, 0.8, 0.13, 6.5], "800 to 850": [2.3, 0.157, 0.5, 0.1, 4.8], "850 to 900": [1.8, 0.119, 0.3, 0.06, 3.3], "900 to 950": [0.9, 0.039, 0.0, 0.04, 1.4], "950 to 1000": [0.6, 0.027, 0.0, 0.03, 0.8]}}, "dielectric_response": {"method": "Perturbation theory in r²SCAN+rVV10 by our DFT code, on a shifted 2×2×2 mesh, with the ions' part from the harmonic modes at Γ. One soft mode can dominate that part in a cell, so these are medians over every cell.", "known_error": "These weren't themselves checked against measurements. In 356 oxide cells both constants were a median 2% above those of a method in VASP, whose static constant erred by about 25% against measured oxides. That one was 1.6 to 1.8 times too high for five of nine films with much La or Zr, and only 0.4 to 0.6 of the four highest measured constants, those of Nb₂O₅, SrTa₂O₆, LaLuO₃ and a bismuth borate.", "electronic_dielectric_constant": 3.76, "static_dielectric_constant": 13.3, "mean_born_charges_e": {"Al": 2.81, "Mg": 2.12, "O": -2.0, "W": 5.5, "Zn": 2.13}}, "run_times": ["r²SCAN+rVV10 relaxation, perturbation theory with a field and Allen–Feldman sums in our DFT code, 6 runs (98 to 101 atoms): 465 to 562 s each on 16 vCPUs (AMD EPYC)."]}